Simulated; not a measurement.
{"formula": "CaMgAu2Sb2", "space_group": "Pm", "property": "electric field gradients and quadrupole couplings", "method": {"name": "r²SCAN", "program": "dft", "known_error": "These runs use's own PAW data, which differ from the ground state's."}, "notes": ["The gradients are for atoms at rest. Vzz is the tensor's principal value of largest size. A coupling is the size of eQVzz/h, for the isotope's tabulated quadrupole moment Q (Stone, IAEA, INDC(NDS)-0833, 2021). A site's number counts its element's sites in the structure's order.", "Spin–orbit coupling is left out, which can move the gradients at and beside Au and Sb. In our tests it moved some heavy elements' by next to nothing, and Bi's in Bi₂Se₃ by over half."], "caution": "Some of these results are doubtful; see the notes after them.", "structure": {"cell": {"a": 9.394, "b": 4.68, "c": 14.032, "beta": 109.18}, "sites": [["Ca", "1a", 0, 0, 0], ["Ca", "1a", 0.2491, 0, 0.4975], ["Ca", "1a", 0.507, 0, 0.9969], ["Ca", "1b", 0.1249, 0.5, 0.7411], ["Mg", "1a", 0.7461, 0, 0.4923], ["Mg", "1b", 0.3761, 0.5, 0.2471], ["Mg", "1b", 0.6455, 0.5, 0.7481], ["Mg", "1b", 0.8765, 0.5, 0.2513], ["Au", "1a", 0.1909, 0, 0.8736], ["Au", "1a", 0.4437, 0, 0.3657], ["Au", "1a", 0.6878, 0, 0.859], ["Au", "1a", 0.9247, 0, 0.3684], ["Au", "1b", 0.0707, 0.5, 0.138], ["Au", "1b", 0.3494, 0.5, 0.6326], ["Au", "1b", 0.5714, 0.5, 0.134], ["Au", "1b", 0.7997, 0.5, 0.609], ["Sb", "1a", 0.1265, 0, 0.2518], ["Sb", "1a", 0.381, 0, 0.7471], ["Sb", "1a", 0.6263, 0, 0.2467], ["Sb", "1a", 0.8743, 0, 0.7389], ["Sb", "1b", 0.2533, 0.5, 0.0016], ["Sb", "1b", 0.4997, 0.5, 0.4898], ["Sb", "1b", 0.7538, 0.5, 0.9971], ["Sb", "1b", 0.9968, 0.5, 0.4929]], "relaxed_in": "r²SCAN", "starting_structure": "a calculated one from the Open Quantum Materials Database"}, "values": {"sites": {"Ca1": {"Vzz_1e21_V_per_m2": -0.19, "asymmetry": 0.62, "isotope": "43Ca", "quadrupole_coupling_size_MHz": 0.189, "highest_NQR_line_MHz": 0.039}, "Ca2": {"Vzz_1e21_V_per_m2": -0.75, "asymmetry": 0.08, "isotope": "43Ca", "quadrupole_coupling_size_MHz": 0.741, "highest_NQR_line_MHz": 0.159}, "Ca3": {"Vzz_1e21_V_per_m2": 0.21, "asymmetry": 0.74, "isotope": "43Ca", "quadrupole_coupling_size_MHz": 0.206, "highest_NQR_line_MHz": 0.042}, "Ca4": {"Vzz_1e21_V_per_m2": 0.28, "asymmetry": 0.9, "isotope": "43Ca", "quadrupole_coupling_size_MHz": 0.274, "highest_NQR_line_MHz": 0.054}, "Mg1": {"Vzz_1e21_V_per_m2": 0.13, "asymmetry": 0.08, "isotope": "25Mg", "quadrupole_coupling_size_MHz": 0.648, "highest_NQR_line_MHz": 0.194}, "Mg2": {"Vzz_1e21_V_per_m2": -0.2, "asymmetry": 0.21, "isotope": "25Mg", "quadrupole_coupling_size_MHz": 0.95, "highest_NQR_line_MHz": 0.282}, "Mg3": {"Vzz_1e21_V_per_m2": 0.33, "asymmetry": 0.75, "isotope": "25Mg", "quadrupole_coupling_size_MHz": 1.58, "highest_NQR_line_MHz": 0.437}, "Mg4": {"Vzz_1e21_V_per_m2": 0.12, "asymmetry": 0.88, "isotope": "25Mg", "quadrupole_coupling_size_MHz": 0.578, "highest_NQR_line_MHz": 0.156}, "Au1": {"Vzz_1e21_V_per_m2": 4.12, "asymmetry": 0.19, "Vzz_axis": "along its bonds to Ca and Sb", "isotope": "197Au", "quadrupole_coupling_size_MHz": 54.5, "highest_NQR_line_MHz": 27.4}, "Au2": {"Vzz_1e21_V_per_m2": -5.75, "asymmetry": 0.12, "Vzz_axis": "along its bonds to Ca and Sb", "isotope": "197Au", "quadrupole_coupling_size_MHz": 76.0, "highest_NQR_line_MHz": 38.1}, "Au3": {"Vzz_1e21_V_per_m2": -9.2, "asymmetry": 0.85, "Vzz_axis": "at 85° to its shortest bond (to Mg)", "isotope": "197Au", "quadrupole_coupling_size_MHz": 122, "highest_NQR_line_MHz": 67.7}, "Au4": {"Vzz_1e21_V_per_m2": -5.06, "asymmetry": 0.61, "Vzz_axis": "along its bonds to Ca and Sb", "isotope": "197Au", "quadrupole_coupling_size_MHz": 66.9, "highest_NQR_line_MHz": 35.5}, "Au5": {"Vzz_1e21_V_per_m2": -11.2, "asymmetry": 0.76, "Vzz_axis": "along b", "isotope": "197Au", "quadrupole_coupling_size_MHz": 148, "highest_NQR_line_MHz": 80.9}, "Au6": {"Vzz_1e21_V_per_m2": 25.2, "asymmetry": 0.11, "Vzz_axis": "towards a neighbouring Mg", "isotope": "197Au", "quadrupole_coupling_size_MHz": 333, "highest_NQR_line_MHz": 167}, "Au7": {"Vzz_1e21_V_per_m2": -9.14, "asymmetry": 0.73, "Vzz_axis": "along b", "isotope": "197Au", "quadrupole_coupling_size_MHz": 121, "highest_NQR_line_MHz": 65.5}, "Au8": {"Vzz_1e21_V_per_m2": -6.7, "asymmetry": 0.76, "Vzz_axis": "at 16° to its shortest bond (to Sb)", "isotope": "197Au", "quadrupole_coupling_size_MHz": 88.6, "highest_NQR_line_MHz": 48.4}, "Sb1": {"Vzz_1e21_V_per_m2": -14.3, "asymmetry": 0.11, "isotope": "121Sb", "quadrupole_coupling_size_MHz": 188, "highest_NQR_line_MHz": 56.3}, "Sb2": {"Vzz_1e21_V_per_m2": -8.59, "asymmetry": 0.13, "isotope": "121Sb", "quadrupole_coupling_size_MHz": 113, "highest_NQR_line_MHz": 33.7}, "Sb3": {"Vzz_1e21_V_per_m2": -7.29, "asymmetry": 0.49, "isotope": "121Sb", "quadrupole_coupling_size_MHz": 95.7, "highest_NQR_line_MHz": 27.5}, "Sb4": {"Vzz_1e21_V_per_m2": 3.78, "asymmetry": 0.24, "isotope": "121Sb", "quadrupole_coupling_size_MHz": 49.7, "highest_NQR_line_MHz": 14.7}, "Sb5": {"Vzz_1e21_V_per_m2": 8.12, "asymmetry": 0.65, "isotope": "121Sb", "quadrupole_coupling_size_MHz": 107, "highest_NQR_line_MHz": 29.9}, "Sb6": {"Vzz_1e21_V_per_m2": 6.58, "asymmetry": 0.36, "isotope": "121Sb", "quadrupole_coupling_size_MHz": 86.4, "highest_NQR_line_MHz": 25.3}, "Sb7": {"Vzz_1e21_V_per_m2": 15.5, "asymmetry": 0.07, "isotope": "121Sb", "quadrupole_coupling_size_MHz": 203, "highest_NQR_line_MHz": 61.0}, "Sb8": {"Vzz_1e21_V_per_m2": -1.48, "asymmetry": 0.1, "isotope": "121Sb", "quadrupole_coupling_size_MHz": 19.4, "highest_NQR_line_MHz": 5.81}}}, "ground_state": {"method": "r²SCAN", "program": "dft", "energy_above_hull_meV_per_atom": 11, "magnetic_order": "none"}, "notes_on_the_results": {"notes": ["By Löwdin's projections in the DFT code, Au3's d orbitals hold 9.70 electrons, and dxy + dx²−y² − (dxz + dyz)/2 − dz² is +0.02, with z along the axis of Vzz; Au5's d orbitals hold 9.70 electrons, and dxy + dx²−y² − (dxz + dyz)/2 − dz² is +0.02, with z along the axis of Vzz; Au6's d orbitals hold 9.69 electrons, and dxy + dx²−y² − (dxz + dyz)/2 − dz² is −0.02, with z along the axis of Vzz. These counts move charge from anions to cations, so they compare only between sites with like neighbours, and to about 0.03 electron. A positive imbalance makes Vzz more positive, but uneven p orbitals, which aren't counted, often outweigh it.", "The gradient at Au1, Au2, Au3, Au4, Au5, Au6, Au7 and Au8 is less sure than the known error says. Those of linear gold(I) were 11 to 38% too small, and those of square-planar gold(III) up to 1.9 mm/s off, most of all where the measured one is near zero.", "At Ca1, Ca2, Ca3, Ca4, Mg1, Mg2, Mg3, Mg4, Sb1, Sb2, Sb3, Sb4, Sb5, Sb6, Sb7 and Sb8, a coarser mesh of k-points may change the gradient by up to a quarter, or by 0.04 × 10²¹ V/m² where it is small.", "Where the asymmetry is near 1, Vzz's sign and axis say little."]}, "run_times": {"this_property": ["r²SCAN single point with electric field gradients (24 atoms, 336 k-points): 6.2 min on 16 vCPUs (Intel Xeon).", "r²SCAN single point with electric field gradients on a coarser k-mesh as a check (24 atoms, 168 k-points): 1.9 min on 16 vCPUs (Intel Xeon).", "r²SCAN single point (24 atoms, 168 k-points): 55 s on 16 vCPUs (AMD EPYC).", "Together these used 2.4 vCPU-hours."]}}